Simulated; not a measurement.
{"formula": "NaIn(TeO3)2", "space_group": "Pbca", "property": "the band gap in LAK, TASK, mTASK or HLE17, semilocal stand-ins for a hybrid", "method": {"name": "a meta-GGA made for gaps, starting from the crystal as relaxed in r²SCAN", "program": "VASP 6.6.1", "settings": {"functional": "mTASK"}, "run_in": "mTASK", "in_general": "Each meta-GGA is self-consistent on the ground state's structure and magnetic order, without spin–orbit coupling. Against measured gaps, our mean signed errors for s–p semiconductors and for insulators over 4.5 eV were: TASK +0.1 and −0.5 eV, mTASK +0.4 and +0.5, LAK −0.2 and −2.4, HLE17 −0.3 and −1.7, and r²SCAN −0.6 and −2.5. All were low for oxides with empty d shells, and TASK averaged −0.7 in oxides and fluorides. VASP gives the levels, and our own scripts find the band edges. Any check in GPAW calls Libxc through a wrapper of our own for LAK and HLE17, and makes some of its PAW files afresh."}, "structure": {"cell": {"a": 8.314, "b": 13.644, "c": 10.667}, "sites": [["Na", "8c", 0.1072, 0.1423, 0.2675], ["In", "8c", 0.2055, 0.0136, 0.0031], ["Te", "8c", 0.0305, 0.0813, 0.7183], ["Te", "8c", 0.1529, 0.745, 0.0176], ["O", "8c", 0.001, 0.5134, 0.6269], ["O", "8c", 0.0989, 0.7329, 0.6837], ["O", "8c", 0.1047, 0.5325, 0.1338], ["O", "8c", 0.1594, 0.1683, 0.0463], ["O", "8c", 0.1839, 0.5555, 0.8304], ["O", "8c", 0.236, 0.1385, 0.4757]], "relaxed_in": "r²SCAN", "starting_structure": "a measured one from the Crystallography Open Database"}, "values": {"band_gap_in_mTASK_in_eV": 4.55, "excess_of_the_least_direct_gap_over_the_band_gap_in_mTASK_in_eV": 0.01}, "notes_on_the_results": {"notes": ["Band gap in mTASK, by VASP, on the structure that r²SCAN gave: 4.55 eV, indirect, from Γ to a point near k = (0, 0.33, 0.22). At their nearest, the two edges' k-points lie 0.20 Å⁻¹ apart. The least direct gap is 4.56 eV, at a point near k = (0, 0.18, 0). Here k is in the reciprocal axes of the conventional cell.", "Band gap in r²SCAN itself, by our DFT code in the ground state: 3.55 eV, direct, at Γ."]}, "run_times": {"this_calculation": ["VASP, mTASK ground state and band-edge search (80 atoms, 12 k-points): 4.2 h on 16 vCPUs (AMD EPYC)."]}}